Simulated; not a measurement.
{"formula": "Hf5Sn4", "space_group": "P6_3/mcm", "property": "relaxed structure and formation energy", "method": {"name": "r²SCAN", "program": "dft", "known_error": "On alloys and other crystals with few anions or none in our tests, it missed measured formation enthalpies by 0.05 eV per atom and volumes by 1.5% on average."}, "notes": ["A learned potential took the relaxation's first steps, and DFT finished it. No distortion of lower symmetry was looked for, except any that an order of spins or orbitals brings, so the crystal may be unstable against one.", "The values with spin–orbit coupling rest on a further run, with no atom moved. All the others leave it out.", "The hull is built from a list of measured and predicted phases of these elements, in the same method. Most of those were relaxed by a learned potential and then loosely by DFT, which in a few left the potential's cell as it was.", "In our tests the cohesive energies of 22 transition metals missed by 0.4 eV per atom on average, and a compound carries its elements' errors in proportion.", "The states at the Fermi level are averaged over about 0.1 eV.", "A label such as Hf1 counts that element's sites, in the structure's order.", "The formation energy is relative to hcp Hf and grey Sn.", "r²SCAN puts grey tin, the reference for Sn, about 0.1 eV per atom too far below white tin, the metal (against the real difference in Mehl et al., arXiv:2010.07168). So a metal's formation energy can be about 0.1 eV too high for each Sn atom, as our fit to measured intermetallics also finds, with a wide scatter. That changes its energy above the hull only where elemental Sn is a competing phase."], "structure": {"cell": {"a": 8.732, "c": 5.883}, "sites": [["Hf", "4d", "1/3", "2/3", 0], ["Hf", "6g", 0.2816, 0, 0.25], ["Sn", "2b", 0, 0, 0], ["Sn", "6g", 0.6127, 0, 0.25]], "relaxed_in": "r²SCAN", "before_relaxation": {"source": "a calculated one from the Materials Project", "space_group": "P6_3/mcm", "cell": {"a": 8.725, "c": 5.869}, "sites": [["Hf", "4d", "1/3", "2/3", 0], ["Hf", "6g", 0.2816, 0, 0.25], ["Sn", "2b", 0, 0, 0], ["Sn", "6g", 0.6126, 0, 0.25]]}}, "values": {"formation_energy_eV_per_atom": -0.436, "energy_above_hull_meV_per_atom": 0, "cohesive_energy_eV_per_atom": 5.42, "band_gap_eV": 0.0, "states_at_fermi_level_per_eV_per_atom": 0.41, "unenhanced_sommerfeld_coefficient_mJ_per_K2_per_mol_of_atoms": 0.98, "density_g_per_cm3": 11.69, "volume_Å3_per_atom": 21.58, "magnetic_order": "none", "formation_energy_with_spin_orbit_eV_per_atom": -0.439, "band_gap_with_spin_orbit_eV": 0.0, "states_at_fermi_level_with_spin_orbit_per_eV_per_atom": 0.42, "dimensions_of_bonding": 3, "is_polar": false, "nearest_neighbours_Å": {"Hf–Sn": 2.86, "Hf–Hf": 2.94}, "neighbours": {"Hf1": "8 Hf (2 at 2.94 and 6 at 3.49 Å) and 6 Sn at 3.08 Å", "Hf2": "7 Sn at 2.86 to 3.08 Å and 4 Hf at 3.49 Å", "Sn1": "6 Hf at 2.86 Å and 2 Sn at 2.94 Å", "Sn2": "9 Hf (1 at 2.89, 2 at 3.03 and 6 at 3.08 Å)"}, "lowest_mixture_of_other_formulas": [{"formula": "Hf10Sn7", "space_group": "P-31m", "share_of_atoms": 0.872, "formation_energy_eV_per_atom": -0.426, "structure_is_by_analogy": true}, {"formula": "HfSn2", "space_group": "P6_222", "share_of_atoms": 0.128, "formation_energy_eV_per_atom": -0.264, "structure_is_from": "the Materials Project"}], "energy_above_that_mixture_meV_per_atom": -31}, "notes_on_the_results": {"notes": ["Learned potentials relaxed some other structures of this formula and put them higher, and DFT didn't calculate them, so one may still be lower. The nearest are in space groups Pnma and P4_12_12, and are estimated to lie about 55 and 65 meV per atom higher.", "The relaxed crystal is itself among the listed phases, one from the Materials Project, and the Materials Project or the COD lists a sample in its space group.", "No lower state came from starting with parallel or opposed spins."]}, "run_times": {"relaxation_and_ground_state": ["r²SCAN single point, 7 runs (18 atoms): from 32 s (96 k-points, light settings) to 6.1 min (96 k-points, spin-polarised, light settings) on 4 vCPUs, summing to 17 min.", "r²SCAN single point, 4 runs: from 30 s (18 atoms, 324 k-points) to 3.1 min (36 atoms, 48 k-points, spin-polarised, light settings) on 16 vCPUs (AMD EPYC), summing to 7.8 min.", "r²SCAN relaxation, 2 runs (18 atoms, 175 k-points, spin-polarised, 5 steps): 3.1 to 6.1 min each on 16 vCPUs.", "r²SCAN single point with band energies (18 atoms, 175 k-points, bands at 78 k-points): 56 s on 16 vCPUs (AMD EPYC).", "r²SCAN single point with density of states (18 atoms, 80 k-points, 640-point k-mesh for the density of states): 38 s on 16 vCPUs (AMD EPYC).", "r²SCAN+SOC single point with density of states (18 atoms, 80 k-points, 640-point k-mesh for the density of states): 10 min on 16 vCPUs (Intel Xeon).", "Together these used 8.9 vCPU-hours."]}}